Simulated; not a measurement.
{"formula": "Tm", "space_group": "P6_3/mmc", "property": "the elastic constants, and the bulk, shear and Young's moduli, in a hybrid", "method": {"name": "small strains in a hybrid, starting from the crystal as relaxed in B3LYP", "program": "dft", "run_in": "B3LYP", "in_general": "The crystal is strained slightly along each independent direction, in the hybrid that relaxed it and its own magnetic order. Each cell's atoms are relaxed on a coarse k-mesh, and r²SCAN's change of stress on a fine one corrects for that, except in a magnetic or correlated insulator, or where a strain nearly closes r²SCAN's gap. The moduli are Hill's means at 0 K. The DFT code relaxes the crystal and each strained cell's atoms, and gives the stresses. Our own scripts combine them and fit the constants.", "caveats": ["Our PAW files hold the 4f electrons of Tm in the core, as those of a trivalent ion, so its 4f moments and levels are left out unless a method treats that shell by name."]}, "caution": "Some of these results are doubtful; see the notes after them.", "values": {"bulk_modulus_in_GPa": 44, "shear_modulus_in_GPa": 29, "Young's_modulus_in_GPa": 71}, "structure": {"cell": {"a": 3.576, "c": 5.641}, "sites": [["Tm", "2c", "1/3", "2/3", 0.25]], "relaxed_in": "B3LYP", "starting_structure": "a measured one from the Crystallography Open Database"}, "notes_on_the_results": {"notes": ["The DFT code strained the relaxed crystal in B3LYP. Its largest moment is 0.22 μB. Its stresses are corrected for a coarse k-mesh by runs of r²SCAN. r²SCAN has next to no gap there, so that correction is rough. With unscreened exchange a metal's shear constants may be further off.", "Elastic constants in GPa (atoms relaxed under strains of about 2%, x along a and y in the plane of a and b, averaged over magnetic domains): C₁₁ = 89.9, C₁₂ = 30.5, C₁₃ = 19.7, C₃₃ = 78.1, C₄₄ = 26.5.", "A polycrystal, by Hill's mean: bulk modulus 43.9 GPa, shear modulus 28.9 GPa, Young's modulus 71.2 GPa, Poisson's ratio 0.23.", "With 432 k-points on the coarse mesh in place of 225, the bulk and shear moduli are 43.7 and 27.8 GPa, and single strains' stiffnesses move by up to 9%.", "Held at the hybrid's lattice and not its own, and with its atoms relaxed, r²SCAN gives a bulk modulus of 41.3 GPa and a shear modulus of 29.4 GPa."], "on_the_method": {"caveats": ["The DFT code strained the relaxed crystal in B3LYP. Its largest moment is 0.22 μB. Its stresses are corrected for a coarse k-mesh by runs of r²SCAN.", "r²SCAN has next to no gap there, so that correction is rough. With unscreened exchange a metal's shear constants may be further off.", "With 432 k-points on the coarse mesh in place of 225, the bulk and shear moduli are 43.7 and 27.8 GPa, and single strains' stiffnesses move by up to 9%."]}}, "run_times": {"this_calculation": ["r²SCAN relaxation in a fixed cell for the elastic constants, 6 runs (4 atoms, 3,087 k-points, spin-polarised): from 24 s (1 step) to 5.2 min (3 steps) on 16 vCPUs, summing to 15 min.", "B3LYP relaxation in a fixed cell for the elastic constants, 5 runs (4 atoms, 225 k-points, spin-polarised): from 6.9 min to 16 min (both of those: 4 steps) on 16 vCPUs, summing to 53 min.", "r²SCAN single point for the elastic constants, 18 runs (4 atoms, spin-polarised): from 18 s (225 k-points) to 89 s (432 k-points) on 4 vCPUs (Intel Xeon), summing to 14 min.", "r²SCAN single point for the elastic constants, 6 runs (4 atoms, 3,087 k-points, spin-polarised): 29 s to 2.4 min each on 16 vCPUs, summing to 7.0 min.", "B3LYP single point for the elastic constants, 4 runs (4 atoms, 432 k-points, spin-polarised): 8.1 to 22 min each on 16 vCPUs, summing to 67 min.", "Together these used 39 vCPU-hours."]}}